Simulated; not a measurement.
{"formula": "SrPt2InSn", "space_group": "P2_1/m", "property": "relaxed structure and formation energy", "method": {"name": "r²SCAN", "program": "our DFT code", "known_error": "On alloys and other crystals with few anions or none in our tests, it missed measured formation enthalpies by 0.05 eV per atom and volumes by 1.5% on average. Its competing phases and elements may have used any of our builds. Put on one zero, their energies agreed within 0.13 meV per atom in nine of ten, but about one magnetic run in fifty ended in another state."}, "notes": ["A learned potential took the relaxation's first steps, and DFT finished it. No distortion of lower symmetry was looked for, except any that an order of spins or orbitals brings, so the crystal may be unstable against one.", "The values with spin–orbit coupling rest on a further run, with no atom moved. All the others leave it out. In our tests on six compounds, our DFT code and VASP differed by 0.01 eV per atom on average in the coupling's effect on the formation energy.", "The hull is built from a list of measured and predicted phases of these elements, in the same method. Most of those were relaxed by a learned potential and then loosely by DFT, which in a few left the potential's cell as it was.", "In our tests the cohesive energies of 22 transition metals missed by 0.4 eV per atom on average, and a compound carries its elements' errors in proportion.", "The states at the Fermi level are averaged over about 0.1 eV.", "A label such as Pt1 counts that element's sites, in the structure's order.", "The formation energy is relative to fcc Sr (ferromagnetic in r²SCAN, unlike the real metal; the moments lower that metal by about 8 meV per Sr atom), fcc Pt, tetragonal In and grey Sn.", "Our list of phases has no other structure of this formula, so none was compared.", "r²SCAN puts grey tin, the reference for Sn, about 0.1 eV per atom too far below white tin, the metal (against the real difference in Mehl et al., arXiv:2010.07168). So a metal's formation energy can be about 0.1 eV too high for each Sn atom, as our fit to measured intermetallics also finds, with a wide scatter. That changes its energy above the hull only where elemental Sn is a competing phase."], "structure": {"cell": {"a": 4.824, "b": 4.637, "c": 10.444, "beta": 93.2}, "sites": [["Sr", "2e", 0.2347, 0.25, 0.244], ["Pt", "2e", 0.272, 0.25, 0.6343], ["Pt", "2e", 0.8222, 0.25, 0.0029], ["In", "2e", 0.7561, 0.25, 0.5035], ["Sn", "2e", 0.3083, 0.25, 0.8866]], "relaxed_in": "r²SCAN", "before_relaxation": {"source": "a calculated one from the Open Quantum Materials Database", "space_group": "P2_1/m", "cell": {"a": 4.84, "b": 4.669, "c": 10.544, "beta": 92.87}, "sites": [["Sr", "2e", 0.2339, 0.25, 0.2431], ["Pt", "2e", 0.2686, 0.25, 0.6352], ["Pt", "2e", 0.8181, 0.25, 0.0024], ["In", "2e", 0.7546, 0.25, 0.5033], ["Sn", "2e", 0.305, 0.25, 0.886]]}}, "values": {"formation_energy_eV_per_atom": -0.852, "energy_above_hull_meV_per_atom": 0, "cohesive_energy_eV_per_atom": 4.62, "band_gap_eV": 0.0, "states_at_fermi_level_per_eV_per_atom": 0.47, "unenhanced_sommerfeld_coefficient_mJ_per_K2_per_mol_of_atoms": 1.11, "density_g_per_cm3": 10.13, "volume_Å3_per_atom": 23.33, "magnetic_order": "none", "formation_energy_with_spin_orbit_eV_per_atom": -0.821, "band_gap_with_spin_orbit_eV": 0.0, "states_at_fermi_level_with_spin_orbit_per_eV_per_atom": 0.47, "dimensions_of_bonding": 3, "is_polar": false, "nearest_neighbours_Å": {"Pt–Sn": 2.63, "Pt–In": 2.73, "Sr–Pt": 3.12}, "neighbours": {"Sr": "8 Pt at 3.12 to 3.89 Å, 4 In (2 at 3.51, 1 at 3.59 and 1 at 3.66 Å) and 5 Sn (2 at 3.53, 2 at 3.70 and 1 at 3.77 Å)", "Pt1": "1 Sn at 2.63 Å, 4 In (2 at 2.73 and 2 at 2.77 Å) and 4 Sr (2 at 3.51 and 2 at 3.65 Å)", "Pt2": "4 Sn (2 at 2.68 and 2 at 2.70 Å), 2 Pt at 2.89 Å and 4 Sr (1 at 3.12, 2 at 3.47 and 1 at 3.89 Å) [2 more Pt at 3.88 Å]", "In": "4 Pt (2 at 2.73 and 2 at 2.77 Å), 4 In (2 at 3.31 and 2 at 3.39 Å) and 4 Sr (2 at 3.51, 1 at 3.59 and 1 at 3.66 Å) [distorted cuboctahedron]", "Sn": "5 Pt (1 at 2.63, 2 at 2.68 and 2 at 2.70 Å) and 5 Sr (2 at 3.53, 2 at 3.70 and 1 at 3.77 Å)"}, "shortest_distances_of_other_pairs_Å": {"Sn–Sn": 3.73}, "lowest_mixture_of_other_formulas": [{"formula": "SrPt2In2", "space_group": "P2_1/m", "share_of_atoms": 0.5, "formation_energy_eV_per_atom": -0.813, "structure_is_from": "Alexandria"}, {"formula": "SrPt2Sn2", "space_group": "P2_1/m", "share_of_atoms": 0.5, "formation_energy_eV_per_atom": -0.862, "structure_is_from": "OQMD"}], "energy_above_that_mixture_meV_per_atom": -15}, "notes_on_the_results": {"notes": ["The relaxed crystal is itself among the listed phases, one from OQMD.", "No lower state came from starting with parallel or opposed spins."]}, "run_times": {"relaxation_and_ground_state": ["The learned potential PET-MAD, first guess at the structure, which DFT may not use (10 atoms): 13 s on 4 vCPUs (Intel Xeon).", "Our DFT code, r²SCAN single point, 3 runs (10 atoms): from 15 s (144 k-points, light settings) to 18 s (50 k-points, spin-polarised) on 4 vCPUs (AMD EPYC), summing to 49 s.", "Our DFT code, r²SCAN single point, 9 runs: from 7 s (10 atoms, 144 k-points, spin-polarised, light settings) to 17 s (10 atoms, 384 k-points) on 16 vCPUs (AMD EPYC), summing to 1.9 min.", "Our DFT code, r²SCAN relaxation, 2 runs (10 atoms, 5 steps): 16 s (168 k-points) and 23 s (384 k-points) on 16 vCPUs (AMD EPYC).", "Our DFT code, r²SCAN single point with band energies (10 atoms, 196 k-points, bands at 288 k-points): 16 s on 16 vCPUs (AMD EPYC).", "Our DFT code, r²SCAN single point with density of states (10 atoms, 96 k-points, 768-point k-mesh for the density of states): 21 s on 16 vCPUs (AMD EPYC).", "Our DFT code, r²SCAN+SOC single point with density of states (10 atoms, 96 k-points, 768-point k-mesh for the density of states): 54 s on 16 vCPUs (AMD EPYC).", "Together these used 69 vCPU-minutes."]}}